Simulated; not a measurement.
{"formula": "Pr3Ga3Ge2O10S3", "space_group": "P-62c", "property": "relaxed structure and ground state", "method": {"name": "r²SCAN", "program": "VASP 6.6.1", "in_general": "The crystal is relaxed with density functional theory in VASP, a plane-wave PAW code, using r²SCAN, a meta-GGA functional, with spin. DFT starts from a learned potential's guess (PET-MAD or PET-OMat) where that lies near the starting structure, and from the starting structure too where the guess goes far. A few collinear magnetic orders are tried wherever a moment survives, and the relaxation keeps the starting symmetry unless such an order lowers it. All this is at 0 K, for perfectly ordered crystals, without zero-point energy, spin–orbit coupling, a Hubbard U or long-range dispersion forces. VASP gives the energies, forces and stresses, and our own optimiser moves the atoms and the cell, with the stress corrected for the finite cutoff.", "caveats": ["Holding 4f in the core leaves false steps in formation energy. Beyond La's own error against measurement, our sesquioxides in plain r²SCAN are bound too weakly by 0.4 eV for each Pr, 0.2 for Nd and 0.1 for Sm, Gd or Lu, and too strongly by 0.1 for Tb to Er and 0.25 for Tm.", "The steps are smaller in halides and alloys. The energy above competing phases mostly cancels these steps. A frozen 4f shell overstates the lanthanides' contraction. In our r²SCAN tests against measured cells, insulators' volumes were typically 2% too large with Pr or Nd and 1 to 2% too small with Dy to Tm, against 0.5% too large with Y, La or Lu.", "Pr's filled 4f level can really lie above the anions' bands, and narrow the gap greatly. Pr₂O₃'s measured optical gap is 3.9 eV (quoted by Boust et al., arXiv:2110.00400), while in our test HSE06 gave 5.3 with that shell frozen.", "The starting structure is from Yan et al., Dalton Transactions, 2025, doi:10.1039/d5dt01100k, with one misprinted coordinate corrected.", "Our PAW files hold the 4f electrons of Pr in the core, as those of a trivalent ion, so its 4f moments and levels are left out unless a method treats that shell by name."]}, "notes": ["Pr is calculated as trivalent, with its 4f electrons held in the core, so their moment and levels are left out."], "structure": {"cell": {"a": 10.109, "c": 7.411}, "sites": [["Pr", "6h", 0.0301, 0.3853, 0.25], ["Ga", "6g", 0.8102, 0, 0], ["Ge", "4f", "1/3", "2/3", 0.0074], ["O", "2c", "1/3", "2/3", 0.25], ["O", "6g", 0.1775, 0, 0], ["O", "12i", 0.1594, 0.504, 0.5363], ["S", "6h", 0.0187, 0.6925, 0.25]], "relaxed_in": "r²SCAN", "starting_structure": "a measured one, from a paper's table", "before_relaxation": {"space_group": "P-62c", "cell": {"a": 10.092, "c": 7.425}, "sites": [["Pr", "6h", 0.0239, 0.3814, 0.25], ["Ga", "6g", 0.8094, 0, 0], ["Ge", "4f", "1/3", "2/3", 0.0114], ["O", "2c", "1/3", "2/3", 0.25], ["O", "6g", 0.1764, 0, 0], ["O", "12i", 0.16, 0.5033, 0.5342], ["S", "6h", 0.0163, 0.6903, 0.25]]}}, "values": {"volume_Å3_per_atom": 15.62, "density_g_per_cm3": 5.23, "formation_energy_eV_per_atom": -2.344, "band_gap_eV": 3.7, "magnetic_order_without_4f_moments": "none"}, "notes_on_the_results": {"notes": ["Relaxed Pr₃Ga₃Ge₂O₁₀S₃: space group P-62c, 42 atoms in the primitive cell, 15.62 Å³ per atom, 5.23 g/cm³", "Neighbours: Pr has 7 O at 2.36 to 2.96 Å and 2 S at 3.15 and 3.17 Å [1 more S at 3.86 Å]. Ga has 2 O at 1.86 Å (113° apart) and 2 S at 2.26 Å [GaO₂S₂ tetrahedron, angles 105 to 113°]. Ge has 4 O (3 at 1.73 and 1 at 1.80 Å) [GeO₄, with angles of 101 and 117°]. O1 has 2 Ge at 1.80 Å (180° apart) and 3 Pr at 2.96 Å. O2 has 2 Ga at 1.86 Å (127° apart) and 2 Pr at 2.70 Å. O3 has 1 Ge at 1.73 Å and 2 Pr at 2.36 and 2.47 Å. S has 2 Ga at 2.26 Å (110° apart) and 2 Pr at 3.15 and 3.17 Å. The shortest Ga–Ga distance is 3.32 Å, Pr–Ge 3.46 Å, Ge–Ge 3.60 Å, Pr–Ga 3.62 Å and Pr–Pr 3.74 Å.", "Formation energy: −2.344 eV per atom, from double hcp Pr (space group P6_3/mmc), α-Ga (space group Cmce), Ge (space group Fd-3m), O₂ molecules and orthorhombic S₈ (space group Fddd).", "Holding 4f in the core leaves false steps in formation energy. Beyond La's own error against measurement, our sesquioxides in plain r²SCAN are bound too weakly by 0.4 eV for each Pr, 0.2 for Nd and 0.1 for Sm, Gd or Lu, and too strongly by 0.1 for Tb to Er and 0.25 for Tm. The steps are smaller in halides and alloys. The energy above competing phases mostly cancels these steps. A frozen 4f shell overstates the lanthanides' contraction. In our r²SCAN tests against measured cells, insulators' volumes were typically 2% too large with Pr or Nd and 1 to 2% too small with Dy to Tm, against 0.5% too large with Y, La or Lu. Pr's filled 4f level can really lie above the anions' bands, and narrow the gap greatly. Pr₂O₃'s measured optical gap is 3.9 eV (quoted by Boust et al., arXiv:2110.00400), while in our test HSE06 gave 5.3 with that shell frozen.", "Magnetism: no moments survive from a start with parallel spins. Pr's 4f moment is left out, since its 4f electrons are held in the core.", "Band gap (r²SCAN): 3.70 eV. Whether it is direct is left open, since the calculated cell is nearly 2 copies of a smaller one, whose bands it folds together."]}, "run_times": {"this_calculation": ["The learned potential PET-OMat, first guess at the structure, which DFT may not use (42 atoms): 14 s on 4 vCPUs (AMD EPYC).", "VASP, r²SCAN single point (42 atoms, 12 k-points, spin-polarised, light settings): 38 min on 4 vCPUs (AMD EPYC).", "VASP, r²SCAN single point (42 atoms, 36 k-points): 15 min on 16 vCPUs (AMD EPYC).", "The learned potential PET-OMat, finite-difference Hessian to precondition DFT's relaxation (42 atoms): 9 s on 4 vCPUs (AMD EPYC).", "VASP, r²SCAN relaxation (42 atoms, 12 k-points, 3 steps): 12 min on 16 vCPUs (Intel Xeon).", "VASP, r²SCAN single point with band energies (42 atoms, 3×3×3 k-mesh, bands at 37 k-points): 41 min on 16 vCPUs (AMD EPYC).", "Together these used 21 vCPU-hours."]}}